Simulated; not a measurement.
{"material": "amorphous Sr₃₈Si₃₂Al₃₀ oxide", "family": "silicate glasses and oxynitrides", "design": {"base": "Si", "second": "Al", "second_percent": 30, "third": "Sr", "third_percent": 38, "fourth": null, "fourth_percent": 0, "nitrogen": 0}, "nominal_atomic_percent": {"Al": 12.15, "O": 59.51, "Si": 12.96, "Sr": 15.38}, "method": "One cell of this glass, which learned potentials quenched from the melt and DFT then relaxed. One cell's values scatter about the glass's. Springs kept the hot anions from pairing. So fast a quench leaves more disorder than a real glass has, and the composition may really crystallise or unmix. VASP then calculated the cells in r²SCAN+rVV10 at one k-point, without spin. A cell counts as relaxed if no force is over 0.15 eV/Å. A learned potential proposes how the ions follow a strain or a field, and directions in which it slides are pinned. That can leave one cell's modulus a fifth too high. The moduli are Voigt's averages, an upper bound. Neighbours are counted within 1.32 times the cation's usual distance to its three nearest anions, and their means are over the cations. The mean bond length averages each kind of bond's median. The formation energy is from the elements' crystals and molecules, whose runs had their own cutoff and k-meshes, with no correction. The electrons' responses are plain r²SCAN's. The spectrum is of independent electrons on a finer mesh, with the empty bands raised by HSE06's shift. Tauc's line is fitted where α is 30,000 to 200,000 per cm, and no gap is given where it ends well below the cells' lowest transitions. The index is at 633 nm, from ε∞ in a finite field, with that spectrum's dispersion.", "check_against_measurements": {"summary": "Against measurements on dense films and bulk glasses of oxides and oxynitrides, this method's mean error, and its root-mean-square error in a change, were: density 1% low and 5% (45 cases); Young's modulus 18% low and 21% (29 cases); index 1% high and 3% (34 cases); dielectric constant κ 3% low and 37% (76 cases); Tauc gap 13% low and 23% (31 cases, and 1 with no value). Over amorphous materials of all sorts, they were 1% high and 2% for 50 bond lengths, and 1% high and 13% for 53 coordination numbers. No formation energy or thermal conductivity was compared.", "properties": {"density": {"bar": "met", "least_change_taken_as_resolved": "12%"}, "Young's modulus": {"bar": "missed, with an error in a change of 21% (23% among films), against a bar of 11% and 64% for predicting no change", "least_change_taken_as_resolved": "26%"}, "refractive index": {"bar": "missed, with an error in a change of 4.1% among films, against a bar of 3.5% and 19% for predicting no change", "least_change_taken_as_resolved": "7%"}, "dielectric constant κ": {"bar": "missed, with an error in a change of 37% (45% among films), against a bar of 15% and 90% for predicting no change", "least_change_taken_as_resolved": "45%"}, "Tauc gap": {"bar": "missed, with an error in a change of 23%, against a bar of 9% and 39% for predicting no change", "least_change_taken_as_resolved": "26%"}, "mean bond length": {"bar": "missed, with an error in a change of 2.7% among films, against a bar of 2% and 22% for predicting no change", "least_change_taken_as_resolved": "4%"}, "mean coordination number": {"bar": "missed, with an error in a change of 13% (15% among films), against a bar of 10% and 69% for predicting no change", "least_change_taken_as_resolved": "17%"}}}, "atoms_in_the_cell": {"Al": 12, "O": 59, "Si": 13, "Sr": 15}, "density_g_per_cm3": 3.554, "youngs_modulus_gpa": 75.671, "mean_coordination": 5.2, "mean_bond_length_angstrom": 2.163, "formation_energy_ev_per_atom": -3.237, "static_dielectric_constant": 9.48, "refractive_index": 1.654, "tauc_gap_ev": 5.832, "bulk_modulus_gpa": 59.321, "shear_modulus_gpa": 29.389, "electronic_dielectric_constant": 2.69, "hse06_gap_between_levels_at_gamma_ev": 4.982, "failures": [], "structure_from_the_learned_potential": {"cubic_cell_side_angstrom": 11.183, "positions_angstrom": {"Al": [[8.023, 3.711, 9.774], [9.85, 0.234, 5.692], [4.868, 5.901, 5.543], [10.095, 2.704, 7.604], [2.824, 6.31, 9.549], [8.965, 1.996, 3.167], [1.87, 5.301, 4.233], [9.576, 9.028, 6.537], [6.143, 3.85, 3.179], [7.759, 6.736, 10.844], [5.447, 2.964, 5.845], [2.674, 9.2, 2.062]], "O": [[4.606, 3.628, 7.222], [6.951, 2.331, 6.325], [0.678, 6.51, 4.701], [4.471, 1.918, 4.865], [9.143, 8.028, 10.715], [7.91, 11.071, 0.9], [2.583, 5.743, 0.005], [1.808, 1.244, 10.318], [10.217, 0.328, 10.794], [6.277, 9.333, 3.633], [8.371, 10.204, 6.117], [5.232, 10.696, 7.152], [10.985, 10.004, 6.085], [2.648, 3.302, 9.585], [10.366, 3.562, 6.098], [10.229, 8.159, 3.359], [5.069, 0.566, 2.739], [1.431, 3.704, 4.859], [1.978, 5.157, 2.509], [6.397, 4.035, 9.184], [9.748, 8.882, 8.303], [9.35, 5.7, 4.064], [3.847, 10.39, 9.386], [0.239, 3.461, 11.005], [1.511, 6.088, 8.415], [9.006, 0.523, 4.085], [2.593, 10.069, 7.01], [4.69, 3.146, 2.511], [3.326, 1.251, 8.083], [3.51, 7.919, 9.447], [0.181, 1.32, 5.264], [2.559, 1.55, 3.054], [1.326, 10.273, 2.281], [7.689, 7.165, 9.013], [9.119, 3.883, 8.421], [5.116, 7.595, 5.227], [0.078, 6.192, 0.801], [0.461, 2.595, 8.444], [4.217, 5.401, 9.059], [3.144, 5.678, 5.433], [6.437, 5.026, 1.968], [10.453, 2.965, 3.462], [1.394, 9.31, 10.164], [8.447, 5.08, 10.822], [7.365, 9.716, 9.293], [5.145, 7.207, 2.603], [5.957, 6.618, 0.027], [7.774, 7.224, 1.56], [8.079, 2.001, 10.312], [3.605, 9.479, 0.56], [4.583, 1.769, 10.544], [9.811, 7.408, 5.962], [7.599, 2.996, 3.481], [3.583, 9.091, 3.588], [9.334, 1.991, 1.453], [5.855, 5.836, 7.081], [9.626, 1.069, 7.312], [5.725, 4.502, 4.804], [1.961, 7.666, 1.701]], "Si": [[0.046, 2.886, 4.874], [3.299, 1.739, 9.648], [6.283, 6.602, 1.629], [5.352, 4.719, 8.179], [4.123, 1.769, 3.223], [3.765, 10.85, 7.772], [1.633, 6.149, 1.28], [2.984, 9.244, 10.247], [1.098, 2.746, 9.925], [8.502, 8.587, 9.311], [10.281, 6.959, 4.42], [5.035, 8.366, 3.785], [8.873, 0.996, 0.222]], "Sr": [[0.199, 10.894, 8.724], [4.619, 4.235, 0.202], [1.912, 10.913, 4.628], [6.438, 0.2, 4.863], [5.672, 8.241, 8.074], [5.553, 11.028, 0.538], [10.599, 5.731, 9.673], [0.717, 1.353, 1.547], [8.202, 4.713, 5.924], [9.503, 4.781, 1.879], [7.342, 0.669, 8.1], [11.048, 8.753, 0.962], [8.382, 9.47, 2.736], [1.476, 7.819, 6.639], [2.231, 4.006, 7.158]]}}, "structure_relaxed_by_dft": {"cubic_cell_side_angstrom": 11.125, "positions_angstrom": {"Al": [[8.033, 3.779, 9.752], [9.764, 0.207, 5.73], [4.873, 5.845, 5.455], [10.03, 2.737, 7.641], [2.835, 6.266, 9.463], [8.863, 1.888, 3.144], [1.79, 5.292, 4.168], [9.486, 8.938, 6.589], [6.014, 3.651, 3.119], [7.687, 6.743, 10.929], [5.484, 2.953, 5.801], [2.727, 9.145, 1.996]], "O": [[4.613, 3.601, 7.166], [7.01, 2.396, 6.305], [0.69, 6.546, 4.766], [4.528, 1.908, 4.81], [8.893, 8.203, 10.871], [7.837, 11.091, 0.914], [2.668, 5.736, 11.123], [1.862, 1.24, 10.29], [10.174, 0.271, 10.755], [6.26, 9.22, 3.66], [8.293, 10.154, 6.209], [5.231, 10.728, 7.038], [10.894, 9.914, 6.145], [2.662, 3.321, 9.553], [10.374, 3.577, 6.148], [10.224, 8.176, 3.364], [4.816, 0.428, 2.682], [1.385, 3.697, 4.791], [1.637, 5.151, 2.43], [6.401, 4.036, 9.157], [9.638, 8.781, 8.38], [9.415, 5.64, 3.949], [3.836, 10.38, 9.269], [0.366, 3.389, 0.053], [1.52, 6.034, 8.329], [9.008, 0.414, 4.071], [2.615, 10.04, 6.894], [4.516, 3.048, 2.435], [3.255, 1.293, 7.976], [3.499, 7.89, 9.238], [0.165, 1.292, 5.31], [2.407, 1.542, 3.239], [1.391, 10.233, 2.183], [7.614, 7.185, 9.094], [9.091, 4.003, 8.377], [4.993, 7.61, 5.363], [0.117, 6.306, 0.481], [0.419, 2.612, 8.533], [4.248, 5.408, 8.962], [3.143, 5.628, 5.313], [6.393, 4.823, 1.936], [10.259, 2.925, 3.547], [1.41, 9.255, 10.043], [8.467, 5.133, 10.797], [7.208, 9.766, 9.276], [5.171, 6.956, 2.856], [5.89, 6.583, 0.172], [7.735, 7.061, 1.715], [8.132, 2.062, 10.251], [3.644, 9.362, 0.475], [4.655, 1.773, 10.364], [9.585, 7.329, 5.916], [7.304, 2.565, 3.406], [3.557, 8.964, 3.558], [9.348, 1.987, 1.457], [5.916, 5.775, 6.979], [9.562, 1.099, 7.333], [5.724, 4.45, 4.714], [1.959, 7.631, 1.688]], "Si": [[0.017, 2.853, 4.892], [3.306, 1.749, 9.558], [6.254, 6.422, 1.764], [5.382, 4.697, 8.106], [3.988, 1.694, 3.23], [3.762, 10.856, 7.654], [1.595, 6.163, 1.155], [3.006, 9.194, 10.101], [1.129, 2.764, 9.977], [8.348, 8.653, 9.393], [10.235, 6.948, 4.402], [5.001, 8.281, 3.856], [8.857, 1.016, 0.221]], "Sr": [[0.231, 10.875, 8.646], [4.644, 4.199, 0.135], [1.753, 10.728, 4.578], [6.46, 0.223, 4.76], [5.688, 8.255, 7.875], [5.516, 10.996, 0.475], [10.379, 6.085, 9.314], [0.727, 1.35, 1.584], [8.23, 4.753, 5.851], [9.814, 4.694, 1.739], [7.255, 0.766, 8.09], [11.035, 8.812, 0.878], [8.318, 9.322, 2.602], [1.843, 7.722, 6.558], [2.204, 3.916, 7.095]]}}, "run_times": ["melt and quench on the learned potential PET-MAD-S 1.6 (with VASP's single points, to correct its pressure), 6 runs (99 to 101 atoms): 5,919 to 14,065 s each on 4 vCPUs (AMD EPYC).", "r²SCAN+rVV10 relaxation in VASP, 6 runs (99 to 101 atoms): 224 to 1,133 s each on 16 vCPUs (AMD EPYC, Intel Xeon).", "r²SCAN response to a field in VASP, 4 runs (99 to 101 atoms): 853 to 1,479 s each on 16 vCPUs (AMD EPYC, Intel Xeon).", "r²SCAN+rVV10 force constants in VASP, 4 runs (99 to 101 atoms): 476 to 714 s each on 16 vCPUs (AMD EPYC, Intel Xeon).", "r²SCAN+rVV10 elastic constants in VASP, 6 runs (99 to 101 atoms): 637 to 1,480 s each on 16 vCPUs (AMD EPYC, Intel Xeon).", "HSE06 levels in VASP, 4 runs (99 to 101 atoms): 204 to 291 s each on 16 vCPUs (AMD EPYC, Intel Xeon).", "r²SCAN optical spectrum in VASP, 4 runs (99 to 101 atoms): 618 to 727 s each on 16 vCPUs (AMD EPYC)."]}